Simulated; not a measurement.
{"formula": "Ba3In2Sn4", "space_group": "C2/m", "property": "relaxed structure and formation energy", "method": {"name": "r²SCAN", "program": "dft", "known_error": "On alloys and other crystals with few anions or none in our tests, it missed measured formation enthalpies by 0.05 eV per atom and volumes by 1.5% on average. Its competing phases and elements may have used any of our builds. Put on one zero, their energies agreed within 0.13 meV per atom in nine of ten, but about one magnetic run in fifty ended in another state."}, "notes": ["A learned potential took the relaxation's first steps, and DFT finished it. No distortion of lower symmetry was looked for, except any that an order of spins or orbitals brings, so the crystal may be unstable against one.", "The values with spin–orbit coupling rest on a further run, with no atom moved. All the others leave it out.", "The hull is built from a list of measured and predicted phases of these elements, in the same method. Most of those were relaxed by a learned potential and then loosely by DFT, which in a few left the potential's cell as it was.", "The states at the Fermi level are averaged over about 0.1 eV.", "A label such as Ba1 counts that element's sites, in the structure's order.", "The formation energy is relative to bcc Ba, tetragonal In and grey Sn.", "Our list of phases has no other structure of this formula, so none was compared.", "r²SCAN puts grey tin, the reference for Sn, about 0.1 eV per atom too far below white tin, the metal (against the real difference in Mehl et al., arXiv:2010.07168). So a metal's formation energy can be about 0.1 eV too high for each Sn atom, as our fit to measured intermetallics also finds, with a wide scatter. That changes its energy above the hull only where elemental Sn is a competing phase."], "values": {"formation_energy_eV_per_atom": -0.679, "energy_above_hull_meV_per_atom": 20, "cohesive_energy_eV_per_atom": 3.34, "band_gap_eV": 0.0, "states_at_fermi_level_per_eV_per_atom": 0.13, "unenhanced_sommerfeld_coefficient_mJ_per_K2_per_mol_of_atoms": 0.3, "density_g_per_cm3": 5.96, "volume_Å3_per_atom": 34.57, "magnetic_order": "none", "formation_energy_with_spin_orbit_eV_per_atom": -0.683, "band_gap_with_spin_orbit_eV": 0.0, "states_at_fermi_level_with_spin_orbit_per_eV_per_atom": 0.13, "dimensions_of_bonding": 3, "is_polar": false, "nearest_neighbours_Å": {"In–Sn": 2.91, "Sn–Sn": 2.98, "Ba–Sn": 3.44}, "neighbours": {"Ba1": "6 Sn (4 at 3.61 and 2 at 3.70 Å) [octahedron, angles 83 to 97°; 2 more Sn at 4.27 Å]", "Ba2": "7 Sn at 3.44 to 3.85 Å, 3 In (2 at 3.57 and 1 at 4.04 Å) and 1 Ba at 3.85 Å [1 more Sn at 4.29 Å]", "In": "4 Sn (2 at 2.91, 1 at 2.99 and 1 at 3.07 Å), 3 Ba (2 at 3.57 and 1 at 4.04 Å) and 2 In at 3.84 Å", "Sn1": "3 In (2 at 2.91 and 1 at 3.07 Å) and 5 Ba (2 at 3.66, 1 at 3.70 and 2 at 3.72 Å) [1 more Ba at 4.29 Å]", "Sn2": "2 Sn at 2.98 Å, 1 In at 2.99 Å and 5 Ba (1 at 3.44, 2 at 3.61 and 2 at 3.85 Å) [1 more Ba at 4.27 Å]"}, "lowest_mixture_of_other_formulas": [{"formula": "BaInSn", "space_group": "P6_3/mmc", "share_of_atoms": 0.667, "formation_energy_eV_per_atom": -0.702, "structure_is_from": "OQMD"}, {"formula": "BaSn2", "space_group": "P-3m1", "share_of_atoms": 0.333, "formation_energy_eV_per_atom": -0.696, "structure_is_from": "the Materials Project"}], "energy_above_that_mixture_meV_per_atom": 20}, "structure": {"cell": {"a": 13.831, "b": 4.776, "c": 10.07, "beta": 110.71}, "sites": [["Ba", "2a", 0, 0, 0], ["Ba", "4i", 0.3884, 0, 0.3195], ["In", "4i", 0.2975, 0, 0.6593], ["Sn", "4i", 0.1011, 0, 0.3927], ["Sn", "4i", 0.2952, 0, 0.9548]], "relaxed_in": "r²SCAN", "before_relaxation": {"source": "a calculated one from the Alexandria database", "space_group": "C2/m", "cell": {"a": 13.601, "b": 4.867, "c": 10.126, "beta": 109.68}, "sites": [["Ba", "2a", 0, 0, 0], ["Ba", "4i", 0.3862, 0, 0.3148], ["In", "4i", 0.2984, 0, 0.6547], ["Sn", "4i", 0.096, 0, 0.394], ["Sn", "4i", 0.2938, 0, 0.9518]]}}, "notes_on_the_results": {"notes": ["The relaxed crystal is itself among the listed phases, one from Alexandria.", "No moments survive from a start with parallel spins.", "It has no gap, as the valence and conduction bands overlap, by at least 0.34 eV.", "With spin–orbit coupling it has no gap, as the valence and conduction bands overlap by at least 0.35 eV. Without it there is none, as they overlap by at least 0.34 eV. The two overlaps come from different k-points, so a change in them needn't all be the coupling's."]}, "run_times": {"relaxation_and_ground_state": ["The learned potential PET-MAD, first guess at the structure, which DFT may not use (9 atoms): 14 s on 4 vCPUs (AMD EPYC).", "r²SCAN single point, 2 runs (9 atoms): 14 s (30 k-points, spin-polarised) and 16 s (120 k-points, light settings) on 4 vCPUs (AMD EPYC).", "r²SCAN single point, 2 runs (9 atoms): 8 s (120 k-points, spin-polarised, light settings) and 11 s (288 k-points) on 16 vCPUs (AMD EPYC).", "r²SCAN relaxation (9 atoms, 120 k-points, 7 steps): 15 s on 16 vCPUs (AMD EPYC).", "r²SCAN single point with band energies, 2 runs (9 atoms, 144 k-points): 9 s (bands at 27 k-points) and 16 s (bands at 229 k-points) on 16 vCPUs (AMD EPYC).", "r²SCAN single point with band energies (9 atoms, 144 k-points, bands at 11 k-points): 18 s on 4 vCPUs (AMD EPYC).", "r²SCAN single point with density of states (9 atoms, 81 k-points, 648-point k-mesh for the density of states): 11 s on 16 vCPUs (AMD EPYC).", "r²SCAN+SOC single point with density of states (9 atoms, 81 k-points, 648-point k-mesh for the density of states): 57 s on 16 vCPUs (AMD EPYC).", "r²SCAN+SOC single point with band energies (9 atoms, 81 k-points, bands at 12 k-points): 19 s on 16 vCPUs (AMD EPYC).", "Together these used 43 vCPU-minutes."]}}